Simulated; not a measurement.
{"formula": "CeC2", "space_group": "I4/mmm", "property": "barrier to an atom's migration", "of": {"atom": "C", "mechanism": "interstitial", "path": "the easiest"}, "method": {"name": "r²SCAN in a supercell, on paths from nudged elastic bands in the learned potential PET-OMat", "program": "Our DFT code, with UPET 0.3.1 and ASE 3.30 for the paths", "known_error": ""}, "notes": ["The barrier is the least energy, above the lowest form of one isolated interstitial, at which the hops that were found join into an endless path. The energy to make the interstitial, its binding to other defects, and zero-point motion are left out.", "The supercell has 48 atoms and repeats every 10.0 Å, with the crystal's lattice held. The interstitial is neutral, since the crystal is a metal.", "The potential's own figures, the hops' lengths and the size corrections come from structures that the learned potential PET-OMat relaxed and DFT didn't. The potential was trained on PBE.", "Each energy has its own size correction, for the strain between the defect and its periodic copies, which the potential finds in a cell of 288 atoms.", "The search follows a limited number of forms and hops, and can miss a lower path.", "Fixed settings of the search for hops, unless a run says otherwise: BFGS relaxes the defect's forms to 0.015 eV/Å or for 150 steps, whichever comes first. Each hop is first relaxed halfway along, in up to 5 of the roomiest ways past the atoms in between. Only hops that may bear on a barrier, and a few more, get a band, by one of those ways. Another way gets one only if its middle lies below that band's top, so a lower way can be missed. A band starts with 5 to 9 images between its ends, and has springs of 1 eV/Å² and the improved tangent. FIRE moves it to 0.3 eV/Å or for 25 steps, and then, with its top image climbing and looser limits for the others, to 0.04 eV/Å or for 80 steps. A band that passes a resting place is split there. A top image that hasn't settled is then moved on its own, by BFGS. A hop is given up if its ends relax to other places, if over 0.12 eV/Å is left on its top image, or if an atom jumps over 2.2 Å between images. In a larger cell BFGS relaxes each form and saddle to 0.01 eV/Å or for 110 steps, with a saddle kept from moving along its unstable mode, or along its band if none is found. It counts as lost there if its fastest atom's distance to one of its 4 nearest neighbours changes by over 0.3 Å. Any band still running 120 minutes into the search is stopped, and so is any relaxation at 180 minutes.", "Fixed settings of the denser bands in PET-OMat: up to 12 hops that still have no saddle, and may decide the easiest path or the barrier that was asked for, get such bands from two starts, and keep the lower. Those have 7 to 35 images between their ends, whatever number the run has set, and springs of 5 eV/Å². FIRE moves them whole for up to 250 steps, and only then do their top images climb, by BFGS. They are given up 220 minutes into the search, and in this potential the search's other two limits on time are 180 minutes longer than usual.", "Fixed settings of DFT's correction of a hop: it takes up to 10 quasi-Newton steps, which start from the potential's force constants and move no atom over 0.2 Å. They end once the next is predicted to change the energy by under 0.02 eV, or 0.06 after the last that is allowed, and that change is added. A saddle whose first forces reach 0.15 eV/Å (rms) is also tested by a step off it, if any step is left.", "The remaining notes are on the crystal's structure and ground state.", "r²SCAN leaves the 4f electron of trivalent Ce at the Fermi level, which can make an insulator a metal. A partly filled 4f shell has several states in r²SCAN, and a calculation can end in one that is up to 0.1 eV per atom above the lowest.", "r²SCAN can give a metal moments that are too large, or that the real one lacks, and can choose the wrong order."], "structure": {"cell": {"a": 3.812, "c": 6.394}, "sites": [["Ce", "2a", 0, 0, 0], ["C", "4e", 0, 0, 0.3984]], "relaxed_in": "r²SCAN", "starting_structure": "a measured one from the Crystallography Open Database"}, "values": {"barrier_eV": 0.37, "path_crosses_the_crystal": "in the ab plane", "hops_calculated_in_DFT": [{"between": "two like interstitial sites", "length_Å": 1.26, "direction": "along a", "saddle_above_the_lowest_form_eV": 0.37}], "neighbours_of_the_moving_atom": {"at_the_limiting_saddle": "1 C at 1.34 Å", "nearest_other_atom_there": "C at 1.95 Å", "nearest_C_there_had_they_not_moved": "1.74 Å"}, "size_correction_in_the_barrier_eV": 0.0, "by_the_learned_potential_alone": {"barrier_eV": 0.56, "energies_along_the_limiting_hop_without_size_correction_eV": [0.01, 0.05, 0.29, 0.55, 0.5, 0.56, 0.3, 0.05, 0.02], "limiting_hop_bows_by_Å": 0.2}}, "ground_state": {"method": "r²SCAN", "program": "our DFT code", "energy_above_hull_meV_per_atom": 0, "magnetic_order": "antiferromagnetic"}, "repeats": [{"of": "a search for hops corrected by DFT", "report": ["The barrier for interstitial C isn't settled in VASP, since a calculation of the supercell couldn't be completed."]}], "notes_on_the_results": {"notes": ["As the potential relaxes it, without DFT, the interstitial is at (0.17, 0.33, 0.25), with 2 C at 1.37 Å.", "The path also needs 1 other kind of hop, with a lower saddle, which this calculation left to the potential.", "In the potential, and before any correction for the cell's size, the limiting hop has a resting place on the way, 0.06 eV below the saddle.", "The supercell's net moment is 0.0 μB with the interstitial at rest, and 0.1 at the saddle. Each was started from one pattern of spins, and other states of the spins or orbitals, which weren't searched, could shift the barrier.", "On the potential's interstitial and saddle, r²SCAN found forces of 0.17 eV/Å (rms). Relaxing them in r²SCAN moved atoms by up to 0.07 Å. That took 1 step for the interstitial and 1 step for the saddle.", "Of 40 candidate hops, the potential has a finished band for 17. The search dropped 1 of the 40 beforehand, for lying over about 5 eV halfway or for sliding to another resting place. With no correction for the cell's size, it has the limiting hop's top at 0.56 eV. The lowest hops that this calculation left to the potential are one of 0.92 Å along ⟨110⟩, with its top at 0.06 eV; one in which 2 atoms move together, by 2.78 and 2.66 Å, at 1.37 eV; one in which 2 atoms move together, by 3.45 and 1.71 Å, at 1.76 eV. Those with no finished band include one in which 2 atoms move, by 2.78 and 2.66 Å, whose roughly relaxed middle lies at 0.86 eV.", "No barrier is given for all three directions, since the search in the learned potential failed to reach the saddle of a hop that may decide the barrier.", "To the potential this lattice is stretched, with a mean tension of 3.4 GPa, which can shift its own values. The cells of the interstitial and the saddle may have ended in different states of their partly filled f shells, which would shift the barrier. PET-OMat takes no spins as input, and learned mostly from parallel ones.", "In the supercell the potential has 0.56 eV for the saddle that limits its own easiest path, and on the same structures, with no atom moved, a second potential, MACE-MPA-0, has 0.92 eV."]}, "run_times": {"this_property": ["The learned potential PET-OMat, relaxations and nudged elastic bands for an interstitial's hops, then single points of the smaller cell in MACE-MPA-0 (49 atoms, at least 17 paths, minima and saddles relaxed again with 289 atoms): 2.4 h on 16 vCPUs (Intel Xeon).", "The learned potential PET-OMat, finite-difference Hessian to precondition DFT's steps, 2 runs (49 atoms): 28 to 29 s each on 4 vCPUs (AMD EPYC).", "Our DFT code, r²SCAN single point, 5 runs (49 atoms, 72 k-points, spin-polarised): 4.6 to 7.0 min each on 16 vCPUs (Intel Xeon), summing to 27 min.", "Together these used 46 vCPU-hours."]}}